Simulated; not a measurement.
{"formula": "ScHfNiIr", "space_group": "F-43m", "property": "magnetic moments under pressure", "method": {"name": "r²SCAN, from cells of slightly less and more volume with the shape and atoms relaxed, at 0 K", "program": "dft", "known_error": "In our tests of r²SCAN on three strongly magnetic metals, the net moment's fall with pressure was within 12% of the measured one in two of them, but three times too small in YFe₂, and in 29 crystals whose d ln m/d ln V was 1 or more, another meta-GGA found no magnetic order in half, and typically differed by a factor of two in the rest."}, "notes": ["The values leave out spin–orbit coupling."], "caution": "The crystal's structure or ground state is in some doubt; see the notes after the results.", "values": {"log_moment_slope_with_log_volume": 7.16, "hydrostatic_bulk_modulus_GPa": 164}, "structure": {"cell": {"a": 6.412}, "sites": [["Sc", "4a", 0, 0, 0], ["Hf", "4b", 0.5, 0.5, 0.5], ["Ni", "4c", 0.25, 0.25, 0.25], ["Ir", "4d", 0.75, 0.75, 0.75]], "relaxed_in": "r²SCAN", "starting_structure": "a calculated one from the Alexandria database"}, "ground_state": {"method": "r²SCAN", "program": "dft", "energy_above_hull_meV_per_atom": 24, "magnetic_order": "antiferromagnetic", "kind_of_order_is_decided_in_this_method": false}, "notes_on_the_results": {"notes": ["With 2% less and more volume (steps of 0.02 in ln V), and the shape and atoms relaxed, in the same magnetic order, the pressure changes by +3.42 and −3.15 GPa, which is a bulk modulus of 164 GPa.", "The integral of the spin density's size, which is 0.19 μB per atom, changes by −15.30% when squeezed and by +13.33% when stretched, so d ln m/d ln V is 7.16.", "The remaining notes are on the crystal's structure and ground state.", "The magnetic order is undecided, since the lowest states are too close to rank with confidence. Only some starts reach its moments, and DFT often gives such a metal moments that the real one lacks, so this one's may not be real."]}, "run_times": {"this_property": ["r²SCAN relaxation in a fixed cell, 5 runs (8 atoms, 864 k-points, spin-polarised): from 15 s (1 step) to 39 s (3 steps) on 16 vCPUs, summing to 2.2 min."]}}